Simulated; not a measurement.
{"formula": "Hg2UF6", "space_group": "P-31m", "property": "magnetic ordering temperature, exchange couplings and magnons", "method": {"name": "r²SCAN linear response, with a classical Monte Carlo", "program": "The DFT code and UppASD 6.0.2", "known_error": "Our tests had too few crystals with such spins to give its error, but a weak ferromagnet's temperature can be over ten times too high."}, "notes": ["These values belong to the calculated collinear order, which may well not be the real one, and another order would have others.", "The spins are turned slightly, with all the electrons free to relax, and the energy is mapped on E = −Σ J e·e over pairs of unit vectors, so a positive J favours parallel spins.", "The response is on a k-mesh of 700 points, with 102 empty bands and a smearing of 0.1 eV.", "The Curie–Weiss temperature is much rougher than an ordering temperature, and can have the wrong sign where couplings compete.", "The remaining notes are on the crystal's structure and ground state.", "A partly filled 5f shell has several states in r²SCAN, and a calculation can end in one that is up to 0.1 eV per atom above the lowest, with another gap and another ranking of the magnetic orders. In our tests against measurement, r²SCAN bound uranium's fluorides and chlorides too strongly, by 0.06 to 0.24 eV per atom, and most at its highest valences.", "The ground state's moments on uranium are the spins alone, without the orbital moments that spin–orbit coupling brings. The real moments on uranium, and their order, may be quite different, or they may vanish.", "r²SCAN+rVV10 can give a metal moments that are too large, or that the real one lacks, and can choose the wrong order."], "caution": "Some of these results are doubtful; see the notes after them.", "structure": {"cell": {"a": 4.944, "c": 7.28}, "sites": [["Hg", "2c", "1/3", "2/3", 0], ["U", "1b", 0, 0, 0.5], ["F", "6k", 0.334, 0, 0.3266]], "relaxed_in": "r²SCAN+rVV10", "starting_structure": "a calculated one from the Alexandria database"}, "values": {"curie_temperature_K": null}, "ground_state": {"method": "r²SCAN+rVV10", "program": "dft", "energy_above_hull_meV_per_atom": 30, "magnetic_order": "ferromagnetic", "kind_of_order_is_decided_in_this_method": false}, "notes_on_the_results": {"notes": ["Because of the f moments of U, none of the figures below is given as a value.", "An oxide or a halide without a gap is often a false metal, whose couplings can be far from the real crystal's.", "In this calculation it is a metal. Its spins are U 0.98 μB, with what they induce around them. Spin–orbit coupling is left out, and the functional describes the f moments of U badly, so what follows may be far from the truth.", "The chief couplings in meV, each with the first atom's number of such neighbours: U–U +0.03 (6 at 4.94 Å), −0.01 (2 at 7.28 Å).", "All of one atom's couplings add up to: U +0.15 meV. The model fades them out between 7 and 14 Å, and each sum is of the faded ones, though the chief couplings are given whole.", "Cooled in UppASD, the model ends in another collinear order, 0.06 meV per spin below this order. That gain is 42.9% of the cooled state's energy. In that state the U–U pairs at 7.28 Å that are parallel in this order have a mean cosine of −1.00, and the U–U pairs at 8.80 Å that are parallel in this order have a mean cosine of −1.00.", "In a classical Monte Carlo (UppASD) the cooled state orders at 0.76 K, against 1.0 K in mean field. That state isn't the collinear order that was calculated. Couplings from small turns may not hold so far from the calculated order, so they suggest only that turning some spins would lower it. Moments this small change their size as they turn, which the model leaves out, so the temperatures may be wrong by a factor of two or more. The Curie–Weiss temperature is +0.57 K.", "The remaining notes are on the crystal's structure and ground state.", "The magnetic order is undecided, since the lowest states are too close to rank with confidence.", "r²SCAN puts the filled 5f levels of uranium too high and the empty ones too low, which can close a gap, and then makes its magnetic order unreliable. Such salts are usually insulators, so the real crystal may well have a gap."]}, "run_times": {"this_property": ["r²SCAN single point (9 atoms, 144 k-points, spin-polarised, light settings): 7 s on 4 vCPUs (Intel Xeon).", "r²SCAN single point with exchange couplings (9 atoms, 700 k-points, spin-polarised): 14 min on 16 vCPUs (Intel Xeon).", "UppASD, classical Heisenberg Monte Carlo temperature scan with the model's ground state (1 spin and 34 couplings per cell, supercells of some thousands of spins): 37 s on 16 vCPUs (AMD EPYC).", "Together these used 3.8 vCPU-hours."]}}